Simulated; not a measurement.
{"formula": "Ag2WO4", "space_group": "Pnnm", "property": "the optical frequencies, with the atoms that move in each", "method": {"name": "lattice dynamics at Γ, starting from the crystal as relaxed in PBE+D3", "program": "our DFT code", "run_in": "PBE+D3", "as_run": ["Our DFT code calculated the vibrations at Γ by perturbation theory in PBE+D3, for the relaxed crystal."], "in_general": "The harmonic frequencies at the zone centre of the primitive cell are calculated in the ground state's own method and magnetic order, for a metal or an insulator. They leave out the longitudinal shift, anharmonicity and the rest of the zone, so they can't show that a crystal is stable. Against 15 or more crystals' measurements, r²SCAN's and HSE06's highest frequency was typically 2 or 3% off, more if soft. Our DFT code gives the force constants, or VASP the forces on displaced atoms, from which our own scripts take them. The scripts impose the crystal's symmetry and the acoustic sum rule, and find the modes."}, "notes": ["Our DFT code calculated the vibrations at Γ by perturbation theory in PBE+D3, for the relaxed crystal."], "caution": "Some of these results are doubtful; see the notes after them.", "structure": {"cell": {"a": 6.236, "b": 10.105, "c": 12.012}, "sites": [["Ag", "2a", 0, 0, 0], ["Ag", "2c", 0, 0.5, 0], ["Ag", "4e", 0, 0, 0.2722], ["Ag", "8h", 0.0161, 0.2464, 0.1414], ["W", "4f", 0, 0.5, 0.3549], ["W", "4g", 0.4812, 0.723, 0], ["O", "4g", 0.3052, 0.396, 0], ["O", "4g", 0.3385, 0.9172, 0], ["O", "8h", 0.1599, 0.6574, 0.388], ["O", "8h", 0.1867, 0.4251, 0.2604], ["O", "8h", 0.1893, 0.1745, 0.385]], "relaxed_in": "PBE+D3", "starting_structure": "a calculated one from the Materials Project"}, "values": {"lowest_optical_vibration_at_Γ_in_cm⁻¹": 19, "highest_vibration_at_Γ_without_the_longitudinal_shift_in_cm⁻¹": 858}, "notes_on_the_results": {"notes": ["Optical vibrations at Γ in cm⁻¹, each with the element that has the largest share of its kinetic energy: 19 (61% Ag), 23 (46% W), 24 (66% Ag), 31 (43% Ag), 34 (91% Ag), 35 (91% Ag), 41 (96% Ag), 42 (98% Ag), 43 (76% Ag), 44 (81% Ag), 46 (46% Ag), 46 (47% W), 47 (96% Ag), 49 (82% Ag), 50 (59% Ag), 54 (66% Ag), 54 (78% Ag), 54 (90% Ag), 55 (59% Ag), 55 (46% Ag), 57 (76% Ag), 58 (82% Ag), 59 (83% Ag), 59 (49% W), 61 (95% Ag), 61 (83% Ag), 64 (44% W), 65 (51% Ag), 70 (74% Ag), 71 (74% Ag), 71 (94% Ag), 72 (95% Ag), 77 (87% Ag), 78 (64% Ag), 82 (89% Ag), 83 (94% Ag), 85 (92% Ag), 85 (93% Ag), 87 (95% Ag), 87 (93% Ag), 88 (90% Ag), 90 (77% Ag), 92 (37% W), 93 (87% Ag), 97 (66% Ag), 103 (59% Ag), 105 (70% Ag), 106 (65% Ag), 107 (55% Ag), 107 (69% Ag), 109 (57% Ag), 113 (78% W), 116 (74% W), 119 (57% W), 121 (83% Ag), 123 (84% Ag), 126 (66% O), 126 (51% W), 142 (75% O), 150 (60% Ag), 151 (63% Ag), 159 (44% W), 160 (63% O), 160 (61% O), 161 (49% Ag), 166 (92% O), 167 (87% O), 173 (46% W), 176 (80% W), 178 (49% W), 178 (80% W), 181 (40% Ag), 187 (68% O), 188 (66% O), 188 (41% Ag), 198 (65% W), 201 (59% W), 209 (81% O), 211 (86% O), 213 (84% O), 214 (84% O), 215 (84% O), 222 (89% O), 231 (79% O), 233 (72% O), 236 (76% O), 237 (76% O), 238 (97% O), 256 (93% O), 256 (90% O), 263 (98% O), 277 (84% O), 280 (98% O), 281 (93% O), 282 (86% O), 287 (96% O), 296 (98% O), 318 (85% O), 318 (86% O), 324 (94% O), 326 (92% O), 328 (92% O), 330 (95% O), 333 (91% O), 336 (95% O), 340 (91% O), 341 (92% O), 346 (94% O), 347 (99% O), 350 (92% O), 352 (86% O), 354 (98% O), 357 (91% O), 361 (99% O), 371 (93% O), 373 (87% O), 375 (93% O), 379 (95% O), 381 (81% O), 383 (88% O), 393 (87% O), 394 (89% O), 398 (94% O), 418 (99% O), 419 (97% O), 425 (94% O), 427 (96% O), 461 (99% O), 464 (99% O), 464 (100% O), 465 (99% O), 488 (99% O), 490 (99% O), 523 (96% O), 524 (96% O), 531 (97% O), 545 (97% O), 566 (94% O), 569 (94% O), 607 (96% O), 614 (94% O), 636 (96% O), 636 (95% O), 647 (96% O), 669 (95% O), 719 (92% O), 723 (92% O), 725 (91% O), 748 (91% O), 753 (91% O), 755 (91% O), 758 (91% O), 766 (91% O), 774 (92% O), 782 (92% O), 786 (91% O), 788 (91% O), 836 (98% O), 838 (98% O), 840 (97% O), 847 (98% O), 854 (97% O), 854 (98% O), 855 (97% O), 858 (96% O). In a polar crystal these are the transverse frequencies.", "The lowest frequency is too near zero to tell whether the crystal would distort, since for such a vibration a real one under 20 cm⁻¹ can't be told from an imaginary one.", "Each element's frequency in cm⁻¹, if one of its atoms moved in every primitive cell, all in step, with the other atoms held, as a root mean square over sites and directions: Ag 108, W 248 and O 482. The root mean square of all the frequencies at Γ, with the three acoustic ones as zero, is 380 cm⁻¹."], "on_the_method": {"caveats": ["The lowest frequency is too near zero to tell whether the crystal would distort, since for such a vibration a real one under 20 cm⁻¹ can't be told from an imaginary one."]}}, "run_times": {"this_calculation": ["Our DFT code, PBE+D3 DFPT Γ-point phonons with their ground state (56 atoms, 45 k-points): 8.2 h on 16 vCPUs (Intel Xeon).", "Our DFT code, PBE+D3 DFPT Γ-point phonons with their ground state (56 atoms, 120 k-points): 8.1 h on 32 vCPUs (Intel Xeon).", "Together these used 391 vCPU-hours."]}}